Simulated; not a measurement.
{"formula": "CaAl2Ga2O7", "space_group": "C2/c", "property": "random alloy", "of": {"alloy": "Ca(Al1-xGax)4O7", "x": 0.5}, "method": {"name": "r²SCAN on a special quasirandom cell of 120 atoms, at 0 K and without the entropy of mixing; the gap is HSE06's without spin–orbit coupling, self-consistent on one k-point, plus what a dense mesh adds in the end members, and with degenerate band edges averaged", "program": "The DFT code, and icet 4.0 for the arrangement", "known_error": "In our tests on crystals other than halides to which it gave 4 to 6 eV, HSE06 missed 14 measured band gaps by 0.4 eV on average, nearly always too narrow, and 28 edges of absorption by as much, either way; in 15 alloys, mostly of tetrahedral semiconductors, its bowing was 0.2 eV off on average."}, "notes": ["The distances are means over each shared site's 4 nearest atoms.", "Al is spread evenly over 2 kinds of site, though real atoms may prefer one.", "The formation energy is relative to fcc Ca, fcc Al, α-Ga and O₂ molecules."], "structure": {"cell": {"a": 12.983, "b": 8.993, "c": 5.532, "beta": 105.58}, "sites": [["Ca", "4e", 0, 0.2003, 0.25], [{"Al": 0.5, "Ga": 0.5}, "8f", 0.1207, 0.4385, 0.7444], [{"Al": 0.5, "Ga": 0.5}, "8f", 0.1618, 0.0858, 0.809], ["O", "4e", 0, 0.4659, 0.25], ["O", "8f", 0.1148, 0.0599, 0.0821], ["O", "8f", 0.1163, 0.2524, 0.6419], ["O", "8f", 0.1927, 0.441, 0.0801]], "relaxed_in": "r²SCAN", "starting_structure": "one between the relaxed CaAl4O7 and CaGa4O7, both begun in the structure of CaAl4O7, which is a measured one from the Crystallography Open Database"}, "values": {"band_gap_eV": 5.06, "band_gap_with_spin_orbit_eV": 5.06, "gap_type": "direct", "valence_top_at": "Γ", "conduction_bottom_at": "Γ", "bowing_at_this_x_eV": 0.38, "end_members_gaps_in_this_structure_eV": {"CaAl4O7": 5.83, "CaGa4O7": 4.48}, "mixing_energy_meV_per_atom": 3.1, "interaction_parameter_eV_per_shared_site": 0.037, "formation_energy_eV_per_atom": -2.808, "density_g_per_cm3": 3.69, "volume_Å3_per_atom": 12.96, "volume_above_vegards_law_percent": 0.0, "mean_nearest_neighbour_distances_Å": {"Al–O": 1.77, "Ga–O": 1.84}}, "ground_state": {"method": "r²SCAN", "program": "dft", "energy_above_hull_meV_per_atom": 5}, "notes_on_the_results": {"notes": ["The structure is the supercell's average, in CaAl4O7's symmetry, and the atoms lie up to 0.12 Å from its sites. A learned potential took the relaxation's first steps, and DFT finished it."]}, "run_times": {"this_property": ["r²SCAN single point (24 atoms, 36 k-points, spin-polarised): 15 s on 4 vCPUs (AMD EPYC).", "r²SCAN single point (24 atoms, 135 k-points): 9 s on 16 vCPUs (AMD EPYC).", "r²SCAN relaxation (24 atoms, 36 k-points, 6 steps): 7 s on 16 vCPUs (AMD EPYC).", "r²SCAN single point with band energies (24 atoms, 36 k-points, bands at 78 k-points): 8 s on 16 vCPUs (AMD EPYC).", "r²SCAN single point with band energies (24 atoms, 36 k-points, bands at 5 k-points): 8 s on 4 vCPUs (AMD EPYC).", "The learned potential PET-MAD, first guess at the structure, which DFT may not use (24 atoms): 16 s on 4 vCPUs (AMD EPYC).", "r²SCAN single point, 3 runs (24 atoms): from 14 s (40 k-points) to 23 s (32 k-points, spin-polarised) on 4 vCPUs (AMD EPYC), summing to 56 s.", "r²SCAN single point, 2 runs (24 atoms): 7 s (36 k-points, spin-polarised) and 12 s (135 k-points) on 16 vCPUs (AMD EPYC).", "r²SCAN relaxation, 3 runs: from 9 s (24 atoms, 24 k-points, 6 steps) to 60 s (120 atoms, 2×2×2 k-mesh, 4 steps) on 16 vCPUs (AMD EPYC), summing to 79 s.", "r²SCAN single point with band energies, 2 runs: 14 s (24 atoms, 32 k-points, bands at 78 k-points) and 18 s (120 atoms, 1 k-point, bands at 1 k-point) on 16 vCPUs (AMD EPYC).", "r²SCAN single point with band energies, 3 runs (24 atoms): from 7 s (5 k-points, bands at 2 k-points) to 17 s (32 k-points, bands at 5 k-points) on 4 vCPUs (AMD EPYC), summing to 33 s.", "The learned potential PET-MAD, relaxations of the shaken end members, with the choice of their supercell (120 atoms): 77 s on 4 vCPUs (AMD EPYC).", "HSE06 single point with band energies, 4 runs (24 atoms, bands at 2 k-points): from 22 s (5 k-points) to 31 s (24 k-points) on 16 vCPUs (AMD EPYC), summing to 1.8 min.", "icet and the learned potential PET-MAD, search for a special quasirandom structure, and its relaxation to start DFT from (120 atoms): 1.8 min on 4 vCPUs (AMD EPYC).", "r²SCAN+SOC single point with band energies, 2 runs (24 atoms, 5 k-points, bands at 2 k-points): 17 to 20 s each on 4 vCPUs (AMD EPYC).", "HSE06 single point with unfolded bands (120 atoms, 1 k-point, bands at 1 k-point): 11 min on 16 vCPUs (AMD EPYC).", "Together these used 4.4 vCPU-hours.", "Its runs, timed or not, include those on its pure end members."]}}